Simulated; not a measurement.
{"formula": "Fe2Co2Pt3", "space_group": "Cmmm", "property": "electric field gradients and quadrupole couplings", "method": {"name": "r²SCAN", "program": "dft", "known_error": "These runs use the DFT code's usual PAW data, as the ground state did."}, "notes": ["The gradients are for atoms at rest. Vzz is the tensor's principal value of largest size. A coupling is the size of eQVzz/h, for the isotope's tabulated quadrupole moment Q (Stone, IAEA, INDC(NDS)-0833, 2021). A site's number counts its element's sites in the structure's order.", "Spin–orbit coupling is left out, which can move the gradients at and beside Pt. In our tests it moved some heavy elements' by next to nothing, and Bi's in Bi₂Se₃ by over half.", "The gradients are those of the magnetic state, whose order, uneven filling of the orbitals or slight distortion can give a site a gradient or an asymmetry that the structure's symmetry forbids. Where it makes a site's atoms differ, the largest is given. An NQR line leaves out the hyperfine field of that order, which would split it.", "The remaining notes are on the crystal's structure and ground state.", "r²SCAN puts the magnetic metals Cr, Fe and Co too low in energy beside many of their compounds, so one that has been made can seem unstable, most of all where that element is among its competing phases.", "r²SCAN can give a metal moments that are too large, or that the real one lacks, and can choose the wrong order."], "caution": "Some of these results are doubtful; see the notes after them.", "values": {"sites": {"Fe": {"Vzz_1e21_V_per_m2": 2.88, "asymmetry": 0.06}, "Co": {"Vzz_1e21_V_per_m2": 5.6, "asymmetry": 0.21, "isotope": "59Co", "quadrupole_coupling_size_MHz": 56.9, "highest_NQR_line_MHz": 12.1}, "Pt1": {"Vzz_1e21_V_per_m2": -10.2, "asymmetry": 0.55, "Vzz_axis": "along c (towards a neighbouring Pt)"}, "Pt2": {"Vzz_1e21_V_per_m2": -6.78, "asymmetry": 0.35, "Vzz_axis": "along c (towards a neighbouring Pt)"}}}, "structure": {"cell": {"a": 3.941, "b": 17.749, "c": 2.671}, "sites": [["Fe", "4i", 0, 0.0755, 0], ["Co", "4i", 0, 0.2154, 0], ["Pt", "2c", 0.5, 0, 0.5], ["Pt", "4j", 0, 0.347, 0.5]], "relaxed_in": "r²SCAN", "starting_structure": "a calculated one from the Alexandria database"}, "ground_state": {"method": "r²SCAN", "program": "dft", "energy_above_hull_meV_per_atom": 64, "magnetic_order": "ferromagnetic"}, "notes_on_the_results": {"notes": ["By Löwdin's projections in the DFT code, Pt1's d orbitals hold 9.06 electrons, and dxy + dx²−y² − (dxz + dyz)/2 − dz² is +0.02, with z along the axis of Vzz; Pt2's d orbitals hold 9.04 electrons, and dxy + dx²−y² − (dxz + dyz)/2 − dz² is +0.05, with z along the axis of Vzz. These counts move charge from anions to cations, so they compare only between sites with like neighbours, and to about 0.03 electron. A positive imbalance makes Vzz more positive, but uneven p orbitals, which aren't counted, often outweigh it.", "The gradient at Pt1 and Pt2 is what is left of large parts that cancel.", "At Fe and Co, a coarser mesh of k-points may change the gradient by up to a quarter, or by 0.04 × 10²¹ V/m² where it is small.", "We haven't compared a gradient at Pt1 and Pt2 with measurement, so the known error doesn't cover it."]}, "run_times": {"this_property": ["r²SCAN single point with electric field gradients (7 atoms, 4,410 k-points, spin-polarised): 78 s on 16 vCPUs (Intel Xeon).", "r²SCAN single point with electric field gradients on a coarser k-mesh as a check (7 atoms, 1,920 k-points, spin-polarised): 66 s on 16 vCPUs (Intel Xeon).", "r²SCAN single point (7 atoms, 1,040 k-points, spin-polarised): 33 s on 16 vCPUs (AMD EPYC).", "Together these used 47 vCPU-minutes."]}}